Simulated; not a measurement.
{"reaction": "Rh(iPr-amd)(cod) + H2 → RhH(cod) + HiPr-amd", "what": "Exchange of iPr-amd in (1,5-cyclooctadiene)(N,N'-diisopropylacetamidinato)rhodium with H2, in the gas", "ligands": {"iPr-amd": "N,N'-diisopropylacetamidinato", "cod": "1,5-cyclooctadiene"}, "about": "Each species is calculated as one uncharged molecule in vacuum, in its lowest form found, whatever its form in a real solid, liquid or vapour. Molecules are chosen to fill series, and some have never been made.", "series": ["Exchange of X in Rh(cod)X with H2, in the gas"], "method": {"program": "The DFT code, in Gaussian basis sets, with all electrons and scalar relativity (X2C).", "structures": "Shapes, conformers and spins were searched with the learned potential OrbMol-v2. The lowest few of each spin were then relaxed in PBE0-D3(BJ), which also gave the harmonic vibrations. That used x2c-TZVPPall on C and H, and the energies' basis on other atoms.", "energies": "Single points on those structures, each with a search for lower electronic states, in x2c-TZVPPall (quadruple zeta from K on) with added diffuse functions, and with no counterpoise correction. Open shells are unrestricted, and so is a singlet where that lowers it. Each species has the spin that is lowest in ωB97M-V, which is the main method. ωB97M(2) is a double hybrid. Its second-order term can fail badly for a partly filled d shell, above all in the first row.", "thermal_terms": "An ideal gas at 1 bar, of rigid rotors with PBE0-D3(BJ)'s unscaled harmonic vibrations. The entropy of modes under about 100 cm⁻¹ is damped by Grimme's formula. Only one conformer counts, so entropies and free energies of floppy molecules are rough. All the methods share these terms, and the spin–orbit shift.", "charges_and_bond_orders": "Intrinsic charges and spin populations come from the DFT code's own form of intrinsic atomic orbitals, and bond orders are Wiberg–Mayer indices in similar orbitals.", "spin_orbit_coupling": "Its shift is that of self-consistent two-component PBE0, in a triple-zeta basis with spin–orbit core potentials on heavy atoms. A light degenerate radical has its first-order lowering instead, and a free F, Cl or Br atom has its hydride's shift plus that lowering (an atom's from the DFT code's built-in PBE atom)."}, "check_against_measurements": "This reaction counts as unchecked, as the check had too few cases like it. On 30 measured exchange enthalpies (nearly all the mean, per ligand, of replacing all of a centre's halides, methyls or hydrides with HF or water), ωB97M-V is off by a mean of 5 kJ/mol (11%), and passes the marks that were set beforehand.", "check_of_the_search": "Of 139 random reactions that were searched again, with 2.5 times the effort and other random starts, 0 of 263 species and 2 of 32 saddles came out over 4 kJ/mol lower. The largest fall in a barrier was 41 kJ/mol (13%). The reaction enthalpies moved by a mean of 0.1 kJ/mol (0.04%). That leaves out 1 whose repeat hadn't ended.", "products_less_reactants": {"enthalpy_at_298_K_kJ_per_mol": {"ωB97M-V": 134.0, "PBE0-D3(BJ)": 129.6, "r²SCAN-D4": 139.2, "ωB97M(2)": 157.5}, "agreement": "The 4 values agree on its sign. They span 28 kJ/mol, or 21% of ωB97M-V's.", "its_parts_kJ_per_mol": {"ωB97M-V electronic energy": 122.2, "spin–orbit shift": -0.1, "PBE0-D3(BJ) zero-point energy": 18.7, "heating to 298 K": -6.8}, "PBE0-D3(BJ)_entropy_at_298_K_J_per_mol_K": 92, "ωB97M-V_Gibbs_energy_at_1_bar_kJ_per_mol": {"298 K": 107, "500 K": 86, "700 K": 67}, "D3(BJ)_dispersion's_part_of_PBE0's_value_kJ_per_mol": 31.2}, "barrier": {"path": "One step, in the reactant's spin, in which one molecule of the co-reactant binds to the centre, and passes a hydrogen to the leaving ligand's donor atom. No other mechanism was searched, and one may be faster. Oxidative addition followed by reductive elimination, a common path on a centre with d electrons to spare, wasn't searched.", "search": "It's the lowest found in 40 tries with the learned potential OrbMol-v2, refined in PBE0-D3(BJ). It was followed downhill to both sides in PBE0-D3(BJ) too.", "check_against_measurements": "This kind of step is unchecked, as the check had no such case. A check on 9 measured activation energies (of β-hydride elimination from alkyls of B, Al and Ga, and of the decay of SiH4, Si2H6 and GeH4) missed its marks, as only 5 gave a saddle in PBE0. With ωB97M-V added for such saddles, 9 of the same cases give one, and ωB97M-V is off by a mean of 10 kJ/mol (6.3%), and most on Si2H6, whose saddle lies under its products. Its changes between like molecules are 83% off, and too few are clear for a verdict.", "notes": ["In enthalpy the saddle lies below the separate products, so parting those takes more than this barrier."], "from_the_separate_reactants_to_the_saddle_without_tunnelling": {"enthalpy_at_298_K_kJ_per_mol": {"ωB97M-V": 74.1, "PBE0-D3(BJ)": 62.0, "r²SCAN-D4": 62.8, "ωB97M(2)": 76.6}, "agreement": "The 4 values agree on its sign. They span 15 kJ/mol, or 20% of ωB97M-V's.", "its_parts_kJ_per_mol": {"ωB97M-V electronic energy": 68.3, "spin–orbit shift": 0.0, "PBE0-D3(BJ) zero-point energy": 13.6, "heating to 298 K": -7.8}, "PBE0-D3(BJ)_entropy_at_298_K_J_per_mol_K": -127, "ωB97M-V_Gibbs_energy_at_1_bar_kJ_per_mol": {"298 K": 112, "500 K": 138, "700 K": 165}, "D3(BJ)_dispersion's_part_of_PBE0's_value_kJ_per_mol": -5.3}, "saddle_in_PBE0-D3(BJ)": {"imaginary_wavenumber_cm⁻¹": 347, "breaking": [{"bond": "H–H", "length_Å": 0.86, "order": 0.63}, {"bond": "Rh–N", "length_Å": 2.676, "order": 0.06}], "forming": [{"bond": "N–H", "length_Å": 1.676, "order": 0.18}, {"bond": "Rh–H", "length_Å": 1.814, "order": 0.19}], "moving_hydrogen's_intrinsic_charge_e": 0.1, "centre's_intrinsic_charge_e": 0.59, "atoms_Å": "Rh 0.000 0.000 0.000; C 3.802 -2.611 -0.997; C 3.446 -2.035 0.369; C 4.285 -0.800 0.659; N 2.055 -1.662 0.417; C 1.077 -2.493 0.693; C 1.304 -3.930 1.085; N -0.152 -1.986 0.635; C -1.307 -2.756 1.053; C -2.228 -1.906 1.914; C -2.046 -3.377 -0.128; H 4.863 -2.866 -1.058; H 3.220 -3.510 -1.210; H 3.575 -1.876 -1.773; H 3.695 -2.783 1.136; H 4.067 -0.022 -0.077; H 4.059 -0.401 1.650; H 5.351 -1.029 0.614; H 0.626 -4.595 0.550; H 1.127 -4.070 2.154; H 2.323 -4.242 0.872; H -0.970 -3.581 1.688; H -2.572 -1.024 1.371; H -3.102 -2.479 2.232; H -1.699 -1.556 2.802; H -1.374 -4.002 -0.720; H -2.454 -2.612 -0.790; H -2.875 -4.000 0.217; C -0.011 0.379 -2.941; C 0.417 1.763 -2.447; C 0.701 1.756 -0.961; C -0.224 2.111 0.024; C -1.659 2.486 -0.227; C -2.342 1.541 -1.214; C -1.801 0.133 -1.099; C -0.782 -0.390 -1.904; H -0.587 0.458 -3.872; H 0.881 -0.204 -3.183; H 1.315 2.078 -2.982; H -0.344 2.511 -2.676; H 1.751 1.825 -0.691; H 0.173 2.476 0.967; H -2.182 2.437 0.731; H -1.735 3.528 -0.564; H -2.227 1.897 -2.239; H -3.417 1.528 -1.021; H -2.491 -0.582 -0.665; H -0.754 -1.469 -2.026; H 0.963 0.331 1.501; H 1.459 -0.275 1.144"}}, "rates": {"method": "Transition-state theory for this one path, with no tunnelling or recrossing, for a free precursor molecule in 100 Pa of the co-reactant. It's capped where the step or its reverse would outrun the collisions of hard spheres 5 Å across. Oxidative addition followed by reductive elimination, a common path on a centre with d electrons to spare, wasn't searched. It's the forward rate alone, in the high-pressure limit, so a small molecule at a reactor's pressure can be far slower, and a surface far faster. The rates aren't checked against measurements, and an error of 10 kJ/mol changes one 8-fold at 300 °C. The methods share their entropies, whose error can be tenfold too, and isn't in the spread.", "200 °C": {"log10_of_the_rate_per_s": {"ωB97M-V": -4.9, "PBE0-D3(BJ)": -3.5, "r²SCAN-D4": -3.8, "ωB97M(2)": -5.8}, "spread_across_methods_in_powers_of_ten": 2.3, "in_ωB97M-V": {"set_by": "the saddle", "ΔH_kJ_per_mol": 71, "log10_of_the_prefactor_of_exp(−ΔH/RT)_per_s": 3.0}}, "300 °C": {"log10_of_the_rate_per_s": {"ωB97M-V": -3.4, "PBE0-D3(BJ)": -2.3, "r²SCAN-D4": -2.4, "ωB97M(2)": -3.6}, "spread_across_methods_in_powers_of_ten": 1.3, "in_ωB97M-V": {"set_by": "the saddle", "ΔH_kJ_per_mol": 70, "log10_of_the_prefactor_of_exp(−ΔH/RT)_per_s": 3.0}}, "400 °C": {"log10_of_the_rate_per_s": {"ωB97M-V": -2.4, "PBE0-D3(BJ)": -1.4, "r²SCAN-D4": -1.5, "ωB97M(2)": -2.6}, "spread_across_methods_in_powers_of_ten": 1.1, "in_ωB97M-V": {"set_by": "the saddle", "ΔH_kJ_per_mol": 70, "log10_of_the_prefactor_of_exp(−ΔH/RT)_per_s": 3.0}}}, "species": [{"species": "Rh(iPr-amd)(cod)", "name": "(1,5-cyclooctadiene)(N,N'-diisopropylacetamidinato)rhodium", "formula": "C16H29N2Rh", "spin": "singlet", "spins_tried": ["singlet", "triplet"], "starts_relaxed": {"by the learned potential": 66, "by DFT, until clearly higher": 2}, "in_PBE0-D3(BJ)": {"bonds_to_the_centre": [{"ligand": "iPr-amd", "count": 1, "binds": "by 2 of its 2 possible donor atoms", "distances_Å": {"Rh–N": [2.082, 2.094]}, "sum_of_those_bonds'_orders": 0.82, "ligand's_intrinsic_charge_e": -0.38}, {"ligand": "cod", "count": 1, "binds": "by 4 of its 4 possible donor atoms", "distances_Å": {"Rh–C": [2.096, 2.102, 2.115, 2.124]}, "sum_of_those_bonds'_orders": 1.99, "ligand's_intrinsic_charge_e": -0.22}], "angles_degrees": {"N–Rh–N": [63], "N–Rh–cod": [148]}, "centre's_charge_e": {"intrinsic": 0.59, "Bader": 0.62}, "dipole_moment_D": 1.29, "highest_filled_level_eV": -5.32, "orbital_gap_eV": 4.81, "zero_point_energy_kJ_per_mol": 1123.2, "entropy_at_298_K_J_per_mol_K": 625, "strongest_harmonic_infrared_bands_[cm⁻¹,km/mol]": [[1563, 393], [3002, 94], [3015, 102], [3067, 112], [3128, 154]], "atoms_Å": "Rh 0.000 0.000 0.000; C 3.466 -1.686 -0.522; C 3.043 -1.064 0.804; C 3.669 0.308 0.981; N 1.606 -0.980 0.920; C 0.844 -2.031 1.194; C 1.352 -3.361 1.664; N -0.441 -1.769 1.006; C -1.470 -2.773 1.114; C -2.791 -2.127 1.495; C -1.618 -3.588 -0.168; H 4.554 -1.724 -0.613; H 3.079 -2.702 -0.622; H 3.070 -1.097 -1.353; H 3.431 -1.695 1.614; H 3.409 0.964 0.149; H 3.324 0.772 1.906; H 4.757 0.230 1.016; H 1.227 -4.116 0.887; H 0.784 -3.693 2.534; H 2.403 -3.321 1.934; H -1.204 -3.469 1.921; H -3.148 -1.479 0.693; H -3.555 -2.885 1.678; H -2.676 -1.522 2.395; H -0.682 -4.083 -0.435; H -1.896 -2.938 -1.000; H -2.389 -4.353 -0.060; C -1.150 0.632 -2.674; C 0.015 1.622 -2.580; C 0.883 1.346 -1.372; C 0.717 1.971 -0.133; C -0.363 2.961 0.206; C -1.744 2.500 -0.266; C -1.863 0.995 -0.225; C -1.618 0.166 -1.322; H -1.980 1.062 -3.249; H -0.822 -0.251 -3.228; H 0.622 1.554 -3.485; H -0.352 2.649 -2.544; H 1.869 0.945 -1.593; H 1.581 2.017 0.523; H -0.377 3.071 1.293; H -0.124 3.953 -0.199; H -1.947 2.860 -1.276; H -2.513 2.942 0.370; H -2.496 0.602 0.565; H -2.109 -0.804 -1.329"}}, {"species": "H2", "name": "hydrogen", "formula": "H2", "smiles": "[H][H]", "spin": "singlet"}, {"species": "RhH(cod)", "name": "(1,5-cyclooctadiene)hydridorhodium", "formula": "C8H13Rh", "spin": "singlet", "spins_tried": ["singlet", "triplet"], "starts_relaxed": {"by the learned potential": 46, "by DFT, until clearly higher": 3}, "in_PBE0-D3(BJ)": {"bonds_to_the_centre": [{"ligand": "H", "count": 1, "distances_Å": {"Rh–H": 1.595}, "bond_order": 0.71, "relaxed_force_constant_N_per_m": 213, "ligand's_intrinsic_charge_e": -0.27}, {"ligand": "cod", "count": 1, "binds": "by 4 of its 4 possible donor atoms", "distances_Å": {"Rh–C": [2.041, 2.046, 2.176, 2.211]}, "sum_of_those_bonds'_orders": 2.0, "ligand's_intrinsic_charge_e": -0.14}], "angles_degrees": {"H–Rh–cod": [134]}, "centre's_charge_e": {"intrinsic": 0.41, "Bader": 0.33}, "dipole_moment_D": 2.06, "highest_filled_level_eV": -5.74, "orbital_gap_eV": 4.31, "zero_point_energy_kJ_per_mol": 498.9, "entropy_at_298_K_J_per_mol_K": 381, "strongest_harmonic_infrared_bands_[cm⁻¹,km/mol]": [[1959, 346], [3011, 42], [3020, 39], [3070, 53], [3101, 34]], "atoms_Å": "Rh 0.000 0.000 0.000; H -0.154 -1.515 -0.474; C 1.824 0.113 2.304; C 1.391 1.584 2.217; C 0.240 1.797 1.267; C 0.396 2.139 -0.062; C 1.714 2.304 -0.773; C 2.707 1.165 -0.500; C 2.021 -0.168 -0.271; C 1.648 -0.645 1.017; H 2.864 0.045 2.652; H 1.221 -0.392 3.063; H 2.232 2.210 1.912; H 1.106 1.931 3.213; H -0.737 1.959 1.717; H -0.465 2.572 -0.571; H 1.506 2.340 -1.844; H 2.171 3.269 -0.520; H 3.337 1.403 0.361; H 3.385 1.079 -1.351; H 2.224 -0.923 -1.024; H 1.611 -1.724 1.145"}}, {"species": "HiPr-amd", "name": "N,N'-diisopropylacetamidine", "formula": "C8H18N2", "smiles": "CC(=NC(C)C)NC(C)C", "spin": "singlet"}], "run_times": ["search over shapes, conformers and spins, with the learned potential OrbMol-v2, 4 runs (2 to 48 atoms): 10 to 1,209 s each on 4 vCPUs (AMD EPYC).", "PBE0-D3(BJ) relaxations and vibrations, in the DFT code (48 atoms): 807 s on 32 vCPUs (AMD EPYC).", "single points in four functionals, with PBE0's charges and bond orders, in the DFT code, 2 runs (48 to 50 atoms): 623 to 628 s each on 32 vCPUs (AMD EPYC).", "PBE0-D3(BJ) relaxations and vibrations, in the DFT code (2 atoms): 3 s on 4 vCPUs (AMD EPYC).", "single points in four functionals, with PBE0's charges and bond orders, in the DFT code (2 atoms): 10 s on 4 vCPUs (AMD EPYC).", "PBE0-D3(BJ) relaxations and vibrations, in the DFT code (22 atoms): 546 s on 8 vCPUs (AMD EPYC).", "single points in four functionals, with PBE0's charges and bond orders, in the DFT code (22 atoms): 552 s on 8 vCPUs (AMD EPYC).", "PBE0-D3(BJ) relaxations and vibrations, in the DFT code (28 atoms): 95 s on 16 vCPUs (AMD EPYC).", "single points in four functionals, with PBE0's charges and bond orders, in the DFT code (28 atoms): 60 s on 16 vCPUs (AMD EPYC).", "PBE0 single points without and with spin–orbit coupling, in the DFT code, 2 runs (48 to 50 atoms): 74 to 91 s each on 16 vCPUs (AMD EPYC).", "PBE0 single points without and with spin–orbit coupling, in the DFT code (2 atoms): 3 s on 4 vCPUs (AMD EPYC).", "PBE0 single points without and with spin–orbit coupling, in the DFT code, 2 runs (22 to 28 atoms): 14 to 22 s each on 8 vCPUs (AMD EPYC).", "search for the saddle point, with the learned potential OrbMol-v2 (50 atoms): 2,657 s on 4 vCPUs (AMD EPYC).", "PBE0-D3(BJ) saddle search and vibrations, in the DFT code (50 atoms): 1,355 s on 32 vCPUs (AMD EPYC)."]}